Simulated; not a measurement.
{"formula": "HgSO4", "space_group": "Pmn2_1", "property": "relaxed structure and ground state", "method": {"name": "SCAN", "program": "VASP 6.6.1", "in_general": "The crystal is relaxed with density functional theory in VASP, a plane-wave PAW code, using SCAN, a meta-GGA functional, with spin. DFT starts from a learned potential's guess (PET-MAD or PET-OMat) where that lies near the starting structure, and from the starting structure too where the guess goes far. A few collinear magnetic orders are tried wherever a moment survives, and the relaxation keeps the starting symmetry unless such an order lowers it. All this is at 0 K, for perfectly ordered crystals, without zero-point energy, spin–orbit coupling, a Hubbard U or long-range dispersion forces. VASP gives the energies, forces and stresses, and our own optimiser moves the atoms and the cell, with the stress corrected for the finite cutoff."}, "values": {"volume_Å3_per_atom": 12.79, "density_g_per_cm3": 6.42, "formation_energy_eV_per_atom": -1.131, "band_gap_eV": 1.86, "least_direct_gap_eV": 2.34, "magnetic_order": "none"}, "structure": {"cell": {"a": 6.59, "b": 4.805, "c": 4.849}, "sites": [["Hg", "2a", 0, 0.1826, 0], ["S", "2a", 0, 0.6806, 0.4936], ["O", "2a", 0, 0.3797, 0.4349], ["O", "2a", 0, 0.715, 0.7948], ["O", "4b", 0.1776, 0.8198, 0.3626]], "relaxed_in": "SCAN", "starting_structure": "a measured one from the Crystallography Open Database", "before_relaxation": {"space_group": "Pmn2_1", "cell": {"a": 6.572, "b": 4.778, "c": 4.812}, "sites": [["Hg", "2a", 0, 0.1724, 0], ["S", "2a", 0, 0.6745, 0.4944], ["O", "2a", 0, 0.3709, 0.432], ["O", "2a", 0, 0.7124, 0.7893], ["O", "4b", 0.1791, 0.8104, 0.3561]]}}, "measured": ["Measured at an unlisted temperature: a = 6.572 Å, b = 4.778 Å and c = 4.812 Å (Zeitschrift für Kristallographie 153, 121, 1980; COD 8103528). The relaxed volume is 1.6% larger. In the measured cell, the relaxed fractional coordinates put every atom within 0.06 Å of its measured place."], "notes_on_the_results": {"notes": ["Relaxed HgSO₄: space group Pmn2_1, 12 atoms in the primitive cell, 12.79 Å³ per atom, 6.42 g/cm³", "Neighbours: Hg has 7 O at 2.23 to 2.75 Å [1 more O at 2.90 Å]. S has 4 O (2 at 1.47 and 2 at 1.49 Å). O1 has 1 S at 1.47 Å and 1 Hg at 2.31 Å (S–O–Hg 125°). O2 has 1 S at 1.47 Å and 2 Hg at 2.46 and 2.75 Å. O3 has 1 S at 1.49 Å and 2 Hg at 2.23 and 2.74 Å.", "Formation energy: −1.131 eV per atom, from simple cubic Hg (space group Pm-3m; SCAN puts this form 1 meV per atom lower than α-Hg), orthorhombic S₈ (space group Fddd) and O₂ molecules.", "Magnetism: no moments survive from a start with parallel spins.", "Band gap (SCAN): 1.86 eV, indirect, from the zone-boundary point k = (0.5, 0, 0.5) to Γ. The least direct gap is 2.34 eV, at Γ. Here k is in the reciprocal axes of the conventional cell."]}, "run_times": {"this_calculation": ["VASP, SCAN single point (12 atoms, 36 k-points, spin-polarised, light settings): 2.5 min on 4 vCPUs (AMD EPYC).", "The learned potential PET-OMat, finite-difference Hessian to precondition DFT's relaxation, 3 runs (12 atoms): 8 to 10 s each on 4 vCPUs (AMD EPYC), summing to 27 s.", "VASP, SCAN relaxation, 2 runs (12 atoms, 36 k-points): 5.8 min (5 steps) and 15 min (11 steps) on 4 vCPUs (AMD EPYC).", "VASP, SCAN relaxation (12 atoms, 144 k-points, 3 steps): 3.5 min on 16 vCPUs (AMD EPYC).", "VASP, SCAN single point with band energies (12 atoms, 72 k-points, bands at 148 k-points): 7.9 min on 4 vCPUs (AMD EPYC).", "Together these used 3.0 vCPU-hours."]}}